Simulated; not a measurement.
{"material": "Zr₂Si on InGaP₂(001)", "family": "metallic compounds on III–V and II–VI semiconductors", "design": {"semiconductor": "InGaP2", "face": "(001)", "contact": "Zr2Si"}, "name": "Zr₂Si on InGaP₂(001)", "semiconductor": "InGaP2", "semiconductor_face": "(001)", "contact": "Zr2Si", "contact_structure": "relaxed from COD 2310931", "contact_space_group": "I4/mcm", "spin": "none, so any magnetic order is left out", "terminating_element": null, "segregated_element": null, "method": "Periodic cells of alternating semiconductor and contact, each with two interfaces and its own orientation of the contact, which takes the strain. The learned potential PET-MAD chose each cell's endings and arrangement. Our DFT code then relaxed all but the semiconductor's middle in r²SCAN (PAW, 480 eV). A barrier joins r²SCAN's Fermi level to the bulk's HSE06 band edges through the electrostatic potential in that middle, with spin–orbit coupling in the valence edge. It and the interface energy are means of the cell's two interfaces. The interface energy is against the bulk semiconductor and the strained contact, whose strain energy is the learned potential's, at the chemical potentials given, which are in the middle of any range that is left free, and against the pure element for any added atoms. That with no reservoir has each cell at the potentials that favour it least, of those that the two crystals allow with the difference between the two mixed elements held as given. A relaxation has settled once its forces are under 0.12 eV/Å and the next step promises under 0.03 eV, or once they are under 0.35 eV/Å and two steps have gained under 0.03 eV.", "check_against_measurements": {"summary": "This method failed its comparison with measurements on such contacts. Against 47 published barriers of cleanly laid contacts on III–V crystals, nearly all pure metals and two on an antimony-covered face, it was 0.30 eV off (root mean square), and 0.19 eV too low on average. The difference between two contacts on one crystal was 0.22 eV off, which is worse than the 0.17 eV of predicting none, though the difference between two semiconductors under one metal did beat that. These compounds, the ordered alloys and interface energies are unchecked. So these values are this method's, and aren't known to be a real contact's.", "properties": {}}, "notes": ["every interface is clean and at 0 K; the search lets the outer 3 to 4 Å of each crystal mix, which for a reactive metal can take up most or all of the contact, as that may be only 11 Å thick", "the search is short and can miss the lowest arrangement, and the barriers have no image lowering or band bending", "the k-mesh is shifted to leave out the zone's centre, so states at a band's very edge aren't sampled; a negative barrier means that the Fermi level lies in the band, and its size is rough", "VASP supplied the band edges' small steps from the k-mesh to the true extrema, and the spin–orbit shift", "the two mixed elements' chemical potentials differ as the energies of formation of InP and GaP do, or as nearly as the contact allows", "InGaP₂ is an ordered crystal, which stands for the alloy with equal parts"], "caution": "Some of these results are doubtful; see the notes after them.", "electron_barrier_eV": 0.86, "hole_barrier_eV": 0.87, "hse06_band_gap_eV": 1.73, "interface_energy_J_per_m2": -0.17, "interface_energy_with_no_reservoir_J_per_m2": 0.74, "values_are": "means over the cells", "cells_without_a_result": 0, "barrier_standard_error_eV": 0.08, "barrier_standard_error_is": "from the 0.14 eV by which such a contact's cells usually scatter", "chemical_potentials_against_the_elements_eV": {"In": -0.35, "Ga": -0.64, "P": -0.35, "Zr": -0.63, "Si": -1.25}, "cells": [{"contact_face": "(110)", "contact_strains_percent": [5.5, 2.0], "area_angstrom2": 80.1, "formula": "Ga19In20P46Si12Zr38", "electron_barrier_eV": 0.86, "hole_barrier_eV": 0.88, "interface_energy_J_per_m2": -0.21, "rough_electron_barriers_at_the_semiconductors_upper_and_lower_faces_from_the_field_in_its_middle_eV": [0.76, 0.96], "k_mesh": [6, 2, 1], "largest_force_eV_per_angstrom": 0.061, "relaxation_settled": true, "thickest_mixed_layer_angstrom": 2.2, "contact_atoms": 50, "contact_atoms_over_3.6_angstrom_from_the_semiconductors": 23, "structure_from_the_learned_potential": {"lattice_angstrom": [[4.002, 4.002, 0.0], [-12.006, 8.004, 0.0], [5.023, -3.917, 36.569]], "species": ["Zr", "Zr", "Zr", "Zr", "Zr", "Zr", "Zr", "Zr", "Zr", "P", "P", "Zr", "Zr", "P", "P", "P", "P", "Zr", "Zr", "In", "In", "In", "In", "In", "P", "P", "P", "P", "P", "Ga", "Ga", "Ga", "Ga", "Ga", "P", "P", "P", "P", "P", "In", "In", "In", "In", "In", "P", "P", "P", "P", "P", "Ga", "Ga", "Ga", "Ga", "Ga", "P", "P", "P", "P", "P", "In", "In", "In", "In", "In", "P", "P", "P", "P", "P", "Ga", "Ga", "Ga", "Ga", "Ga", "P", "P", "P", "P", "P", "In", "In", "In", "In", "In", "P", "P", "P", "P", "P", "Ga", "Ga", "Zr", "Ga", "Ga", "Zr", "P", "Zr", "P", "P", "Zr", "P", "P", "Zr", "Zr", "Zr", "Zr", "Zr", "Zr", "Zr", "Zr", "Zr", "Si", "Si", "Si", "Si", "Si", "Si", "Zr", "Zr", "Zr", "Zr", "Zr", "Zr", "Zr", "Zr", "Zr", "Zr", "Zr", "Zr", "Si", "Si", "Si", "Si", "Si", "Si"], "cartesian_positions_angstrom": [[-6.15, 9.278, -15.47], [-4.748, 4.053, -15.379], [0.464, 2.601, -15.417], [-2.608, 2.066, -14.079], [-3.803, 7.173, -13.985], [-1.585, 4.788, -14.029], [-9.337, 8.273, -14.021], [-7.008, 6.146, -13.986], [-8.534, 11.4, -13.96], [0.932, 3.894, -13.159], [-1.191, 7.024, -12.955], [-6.249, 9.236, -12.545], [0.12, 1.905, -12.054], [-5.394, 6.914, -11.92], [-8.839, 9.591, -11.907], [-10.81, 7.638, -11.866], [-2.055, 3.346, -11.648], [-0.069, 5.273, -11.201], [-4.227, 4.775, -11.281], [-7.408, 5.382, -11.001], [2.07, 2.698, -9.796], [-2.198, 6.879, -9.841], [-6.149, 9.852, -9.709], [-1.783, 1.591, -9.452], [-4.237, 5.918, -8.616], [-0.081, 5.963, -8.386], [-7.928, 6.038, -8.462], [0.198, 2.018, -8.123], [-8.082, 10.083, -8.177], [-7.996, 7.97, -7.045], [-4.002, 4.073, -7.13], [-4.037, 7.982, -7.184], [0.071, -0.004, -6.852], [-0.046, 4.057, -6.939], [-9.93, 7.992, -5.656], [-2.023, 7.992, -5.797], [-5.981, 8.001, -5.754], [1.995, 4.025, -5.677], [-2.059, 4.005, -5.718], [-6.003, 10.005, -4.164], [-2.001, 6.003, -4.164], [-6.003, 6.003, -4.164], [2.001, 2.001, -4.164], [-2.001, 2.001, -4.164], [-8.004, 6.003, -2.616], [0.0, 6.003, -2.616], [-4.002, 6.003, -2.616], [-8.004, 10.005, -2.616], [0.0, 2.001, -2.616], [-8.004, 8.004, -1.308], [-4.002, 4.002, -1.308], [-4.002, 8.004, -1.308], [0.0, 0.0, -1.308], [0.0, 4.002, -1.308], [-10.005, 8.004, 0.0], [-2.001, 8.004, 0.0], [-6.003, 8.004, 0.0], [2.001, 4.002, 0.0], [-2.001, 4.002, 0.0], [-6.003, 10.005, 1.549], [-2.001, 6.003, 1.549], [-6.003, 6.003, 1.549], [2.001, 2.001, 1.549], [-2.001, 2.001, 1.549], [-8.004, 6.003, 3.098], [0.0, 6.003, 3.098], [-4.002, 6.003, 3.098], [-8.004, 10.005, 3.098], [0.0, 2.001, 3.098], [-8.004, 8.004, 4.406], [-4.002, 4.002, 4.406], [-4.002, 8.004, 4.406], [0.0, 0.0, 4.406], [0.0, 4.002, 4.406], [-9.988, 7.905, 5.706], [-2.01, 8.087, 5.719], [-5.989, 7.946, 5.803], [1.983, 4.0, 5.651], [-1.994, 4.022, 5.71], [1.948, 1.959, 7.095], [-2.015, 1.971, 7.198], [-2.061, 6.08, 7.209], [-5.949, 9.948, 7.373], [-5.937, 5.968, 7.474], [-8.116, 10.365, 8.599], [-0.018, 6.068, 8.677], [0.007, 1.729, 8.794], [-3.861, 6.032, 9.013], [-7.994, 5.9, 9.115], [-0.285, 3.897, 9.625], [-2.93, 4.192, 10.322], [-9.954, 9.977, 10.468], [-4.086, 7.965, 10.532], [-9.014, 7.308, 10.779], [-7.795, 11.735, 10.795], [1.705, 4.522, 11.239], [-0.455, 6.018, 11.313], [-5.753, 4.245, 11.324], [-7.34, 9.15, 11.327], [-6.461, 6.671, 11.767], [-2.259, 5.082, 12.676], [0.672, 1.365, 12.636], [-1.784, 2.492, 13.192], [-5.603, 9.706, 13.246], [-3.406, 7.43, 13.342], [-8.822, 8.781, 13.43], [-4.446, 4.485, 13.576], [1.296, 3.51, 13.618], [-11.76, 8.069, 14.844], [-6.505, 6.678, 14.84], [-1.044, 5.454, 14.918], [-4.506, 8.673, 15.632], [-3.008, 3.383, 15.71], [-9.707, 10.086, 15.737], [-7.13, 9.376, 15.613], [-5.978, 4.0, 15.739], [-0.435, 2.802, 15.711], [-9.148, 7.368, 16.45], [-3.875, 5.999, 16.527], [1.635, 4.768, 16.53], [-8.176, 10.626, 17.968], [-6.962, 5.242, 17.986], [-1.53, 3.935, 18.029], [-6.052, 8.175, 17.955], [-0.666, 6.873, 17.992], [0.69, 1.56, 17.994], [-9.113, 7.42, 19.479], [-3.874, 6.015, 19.518], [1.614, 4.736, 19.524], [-7.112, 9.434, 20.224], [-5.9, 4.013, 20.291], [-0.385, 2.737, 20.333], [-9.732, 10.09, 20.286], [-4.5, 8.723, 20.266], [-3.094, 3.36, 20.289]]}, "structure_relaxed_in_r2scan": {"lattice_angstrom": [[4.002, 4.002, 0.0], [-12.006, 8.004, 0.0], [4.972, -3.722, 36.531]], "species": ["Zr", "Zr", "Zr", "Zr", "Zr", "Zr", "Zr", "Zr", "Zr", "P", "P", "Zr", "Zr", "P", "P", "P", "P", "Zr", "Zr", "In", "In", "In", "In", "In", "P", "P", "P", "P", "P", "Ga", "Ga", "Ga", "Ga", "Ga", "P", "P", "P", "P", "P", "In", "In", "In", "In", "In", "P", "P", "P", "P", "P", "Ga", "Ga", "Ga", "Ga", "Ga", "P", "P", "P", "P", "P", "In", "In", "In", "In", "In", "P", "P", "P", "P", "P", "Ga", "Ga", "Ga", "Ga", "Ga", "P", "P", "P", "P", "P", "In", "In", "In", "In", "In", "P", "P", "P", "P", "P", "Ga", "Ga", "Zr", "Ga", "Ga", "Zr", "P", "Zr", "P", "P", "Zr", "P", "P", "Zr", "Zr", "Zr", "Zr", "Zr", "Zr", "Zr", "Zr", "Zr", "Si", "Si", "Si", "Si", "Si", "Si", "Zr", "Zr", "Zr", "Zr", "Zr", "Zr", "Zr", "Zr", "Zr", "Zr", "Zr", "Zr", "Si", "Si", "Si", "Si", "Si", "Si"], "cartesian_positions_angstrom": [[-6.064, 9.12, -15.432], [-4.696, 3.863, -15.375], [0.562, 2.417, -15.345], [-2.545, 1.84, -14.079], [-3.734, 6.991, -13.959], [-1.53, 4.571, -14.009], [-9.185, 8.184, -14.07], [-7.033, 5.946, -13.939], [-8.395, 11.223, -13.949], [1.038, 3.688, -13.036], [-1.12, 6.828, -12.992], [-6.176, 9.078, -12.529], [0.014, 1.707, -11.998], [-5.38, 6.761, -11.951], [-8.879, 9.194, -11.747], [-10.6, 7.589, -11.819], [-2.064, 3.211, -11.652], [-0.168, 5.118, -11.18], [-4.21, 4.622, -11.379], [-7.399, 5.333, -10.969], [2.079, 2.727, -9.875], [-2.24, 6.795, -9.852], [-6.148, 9.669, -9.684], [-1.842, 1.624, -9.423], [-4.274, 5.945, -8.579], [-0.109, 5.979, -8.37], [-7.944, 6.01, -8.433], [0.216, 2.019, -8.179], [-8.103, 10.078, -8.197], [-8.004, 7.966, -7.047], [-4.012, 4.09, -7.112], [-4.035, 7.963, -7.157], [0.078, -0.006, -6.885], [-0.037, 4.045, -6.952], [-9.94, 7.994, -5.659], [-2.026, 7.99, -5.773], [-5.99, 8.004, -5.744], [2.004, 4.025, -5.688], [-2.05, 3.999, -5.717], [-6.003, 10.005, -4.164], [-2.001, 6.003, -4.164], [-6.003, 6.003, -4.164], [2.001, 2.001, -4.164], [-2.001, 2.001, -4.164], [-8.004, 6.003, -2.616], [0.0, 6.003, -2.616], [-4.002, 6.003, -2.616], [-8.004, 10.005, -2.616], [0.0, 2.001, -2.616], [-8.004, 8.004, -1.308], [-4.002, 4.002, -1.308], [-4.002, 8.004, -1.308], [0.0, 0.0, -1.308], [0.0, 4.002, -1.308], [-10.005, 8.004, 0.0], [-2.001, 8.004, 0.0], [-6.003, 8.004, 0.0], [2.001, 4.002, 0.0], [-2.001, 4.002, 0.0], [-6.003, 10.005, 1.549], [-2.001, 6.003, 1.549], [-6.003, 6.003, 1.549], [2.001, 2.001, 1.549], [-2.001, 2.001, 1.549], [-8.004, 6.003, 3.098], [0.0, 6.003, 3.098], [-4.002, 6.003, 3.098], [-8.004, 10.005, 3.098], [0.0, 2.001, 3.098], [-8.004, 8.004, 4.406], [-4.002, 4.002, 4.406], [-4.002, 8.004, 4.406], [0.0, 0.0, 4.406], [0.0, 4.002, 4.406], [-9.998, 7.912, 5.702], [-2.01, 8.092, 5.73], [-5.987, 7.94, 5.798], [1.986, 4.039, 5.643], [-1.989, 4.035, 5.702], [1.972, 1.994, 7.072], [-1.993, 2.003, 7.208], [-2.048, 6.082, 7.22], [-5.952, 9.95, 7.356], [-5.953, 5.969, 7.504], [-8.119, 10.174, 8.633], [0.008, 6.098, 8.687], [0.04, 1.768, 8.782], [-3.83, 5.921, 9.02], [-8.029, 5.886, 9.113], [-0.264, 3.936, 9.589], [-2.788, 4.14, 10.411], [-9.918, 9.939, 10.506], [-3.977, 7.887, 10.445], [-8.989, 7.308, 10.817], [-7.854, 11.799, 10.716], [1.679, 4.522, 11.226], [-0.45, 6.058, 11.377], [-5.713, 4.285, 11.314], [-7.253, 9.247, 11.39], [-6.388, 6.718, 11.854], [-2.271, 5.114, 12.668], [0.681, 1.302, 12.669], [-1.788, 2.489, 13.186], [-5.546, 9.802, 13.372], [-3.415, 7.464, 13.368], [-8.754, 8.796, 13.451], [-4.448, 4.508, 13.593], [1.317, 3.501, 13.596], [-11.722, 8.051, 14.903], [-6.475, 6.69, 14.869], [-1.039, 5.443, 14.898], [-4.462, 8.672, 15.688], [-2.984, 3.374, 15.709], [-9.695, 10.077, 15.754], [-7.123, 9.377, 15.673], [-5.965, 4.0, 15.756], [-0.43, 2.794, 15.689], [-9.112, 7.362, 16.497], [-3.83, 6.008, 16.555], [1.655, 4.764, 16.529], [-8.14, 10.63, 17.974], [-6.904, 5.257, 18.006], [-1.479, 3.944, 17.998], [-6.022, 8.18, 17.986], [-0.666, 6.872, 17.99], [0.669, 1.562, 17.998], [-9.093, 7.415, 19.475], [-3.822, 6.023, 19.5], [1.61, 4.739, 19.486], [-7.11, 9.423, 20.215], [-5.878, 4.041, 20.276], [-0.412, 2.758, 20.325], [-9.709, 10.087, 20.264], [-4.439, 8.724, 20.274], [-3.032, 3.361, 20.252]]}}, {"contact_face": "(110)", "contact_strains_percent": [6.9, 0.6], "area_angstrom2": 80.1, "formula": "Ga19In20P46Si18Zr45", "electron_barrier_eV": 0.85, "hole_barrier_eV": 0.88, "interface_energy_J_per_m2": -0.21, "k_mesh": [6, 2, 1], "largest_force_eV_per_angstrom": 0.087, "relaxation_settled": true, "thickest_mixed_layer_angstrom": 2.0, "contact_atoms": 63, "contact_atoms_over_3.6_angstrom_from_the_semiconductors": 41, "structure_from_the_learned_potential": {"lattice_angstrom": [[4.002, 4.002, 0.0], [-12.006, 8.004, 0.0], [1.617, -1.805, 39.723]], "species": ["Zr", "Zr", "Zr", "Si", "Si", "Si", "Si", "Si", "Si", "Zr", "Zr", "Zr", "P", "P", "Zr", "Zr", "Zr", "Zr", "Zr", "P", "P", "P", "P", "Zr", "In", "In", "In", "In", "In", "P", "P", "P", "P", "P", "Ga", "Ga", "Ga", "Ga", "Ga", "P", "P", "P", "P", "P", "In", "In", "In", "In", "In", "P", "P", "P", "P", "P", "Ga", "Ga", "Ga", "Ga", "Ga", "P", "P", "P", "P", "P", "In", "In", "In", "In", "In", "P", "P", "P", "P", "P", "Ga", "Ga", "Ga", "Ga", "Ga", "P", "P", "P", "P", "P", "In", "In", "In", "In", "In", "P", "P", "P", "P", "P", "Ga", "Ga", "Ga", "Zr", "Ga", "P", "P", "P", "P", "Zr", "Zr", "P", "Zr", "Zr", "Zr", "Zr", "Zr", "Zr", "Zr", "Zr", "Zr", "Si", "Si", "Si", "Si", "Si", "Si", "Zr", "Zr", "Zr", "Zr", "Zr", "Zr", "Zr", "Zr", "Zr", "Zr", "Zr", "Zr", "Si", "Si", "Si", "Si", "Si", "Si", "Zr", "Zr", "Zr", "Zr", "Zr", "Zr", "Zr", "Zr", "Zr"], "cartesian_positions_angstrom": [[2.832, 4.564, -15.977], [-7.859, 7.168, -15.835], [-2.551, 5.842, -15.778], [-8.587, 9.824, -15.202], [0.173, 5.246, -15.11], [-1.94, 3.115, -15.103], [-10.476, 7.993, -15.062], [-3.283, 8.464, -14.998], [-5.205, 6.546, -14.99], [0.774, 2.59, -14.436], [-4.54, 3.845, -14.118], [-6.044, 9.239, -14.021], [-8.741, 7.447, -13.248], [-8.816, 10.584, -13.004], [1.9, 5.233, -12.895], [-1.416, 4.67, -12.836], [-3.607, 6.899, -12.765], [-6.746, 6.027, -12.746], [-10.929, 8.382, -12.259], [-0.067, 2.71, -11.98], [-3.464, 3.196, -11.8], [-5.459, 8.246, -11.562], [-5.538, 3.964, -11.518], [-7.943, 8.855, -11.149], [-2.0, 5.663, -9.998], [1.785, 2.462, -9.968], [-9.81, 6.64, -9.974], [-5.941, 6.099, -9.798], [-2.045, 1.476, -9.779], [-7.947, 9.94, -8.526], [-3.924, 6.017, -8.333], [-7.992, 6.033, -8.295], [-0.068, 5.979, -8.316], [-0.056, 2.066, -8.279], [-7.96, 8.045, -7.022], [-4.028, 3.99, -7.041], [-3.983, 8.003, -7.01], [0.036, -0.004, -7.089], [-0.053, 4.031, -6.948], [-9.987, 8.001, -5.745], [-1.999, 8.012, -5.712], [-5.981, 8.014, -5.715], [2.026, 3.987, -5.741], [-2.054, 4.002, -5.691], [-6.003, 10.005, -4.164], [-2.001, 6.003, -4.164], [-6.003, 6.003, -4.164], [2.001, 2.001, -4.164], [-2.001, 2.001, -4.164], [-8.004, 6.003, -2.616], [0.0, 6.003, -2.616], [-4.002, 6.003, -2.616], [-8.004, 10.005, -2.616], [0.0, 2.001, -2.616], [-8.004, 8.004, -1.308], [-4.002, 4.002, -1.308], [-4.002, 8.004, -1.308], [0.0, 0.0, -1.308], [0.0, 4.002, -1.308], [-10.005, 8.004, 0.0], [-2.001, 8.004, 0.0], [-6.003, 8.004, 0.0], [2.001, 4.002, 0.0], [-2.001, 4.002, 0.0], [-6.003, 10.005, 1.549], [-2.001, 6.003, 1.549], [-6.003, 6.003, 1.549], [2.001, 2.001, 1.549], [-2.001, 2.001, 1.549], [-8.004, 6.003, 3.098], [0.0, 6.003, 3.098], [-4.002, 6.003, 3.098], [-8.004, 10.005, 3.098], [0.0, 2.001, 3.098], [-8.004, 8.004, 4.406], [-4.002, 4.002, 4.406], [-4.002, 8.004, 4.406], [0.0, 0.0, 4.406], [0.0, 4.002, 4.406], [-9.998, 8.013, 5.768], [-2.017, 7.962, 5.709], [-5.999, 7.924, 5.705], [2.009, 3.992, 5.688], [-2.006, 4.054, 5.706], [-1.967, 2.012, 7.18], [-5.973, 9.914, 7.23], [-6.056, 5.92, 7.283], [1.938, 2.065, 7.33], [-2.011, 6.019, 7.338], [0.102, 6.087, 8.741], [-7.972, 10.037, 8.738], [-0.104, 2.498, 8.806], [-8.003, 5.652, 8.934], [-4.101, 5.953, 8.93], [-8.284, 7.887, 9.517], [-3.838, 3.943, 10.176], [-4.25, 7.553, 10.679], [-0.196, 4.424, 10.722], [-0.138, 1.362, 10.828], [-1.719, 6.796, 11.151], [2.146, 3.644, 11.101], [-9.993, 8.234, 11.107], [-6.677, 7.932, 11.282], [-7.692, 10.339, 11.428], [-6.33, 5.383, 11.6], [-2.16, 3.654, 12.056], [-3.271, 6.201, 13.185], [1.426, 1.918, 13.13], [-4.249, 3.157, 13.265], [-8.514, 7.557, 13.216], [2.207, 5.162, 13.198], [-5.217, 8.495, 13.273], [-0.926, 4.121, 14.502], [-6.263, 5.387, 14.672], [-7.604, 10.712, 14.638], [-6.929, 8.063, 15.485], [-1.693, 6.649, 15.515], [-0.208, 1.478, 15.414], [-8.932, 6.077, 15.528], [-3.58, 4.745, 15.528], [1.732, 3.452, 15.406], [-9.599, 8.764, 16.247], [-4.284, 7.391, 16.332], [-2.933, 2.082, 16.253], [-7.32, 6.477, 17.804], [-2.004, 5.121, 17.824], [3.336, 3.836, 17.724], [-6.558, 9.687, 17.776], [-5.212, 4.32, 17.788], [0.143, 3.038, 17.738], [-4.261, 7.392, 19.291], [-2.942, 2.072, 19.244], [-9.592, 8.748, 19.237], [-8.948, 6.055, 20.077], [-3.619, 4.713, 20.112], [1.723, 3.409, 20.036], [-6.902, 8.101, 20.094], [-1.59, 6.745, 20.111], [-0.264, 1.432, 20.03], [-7.603, 10.77, 20.842], [-6.276, 5.406, 20.91], [-0.94, 4.072, 20.91], [-5.288, 8.517, 22.435], [-4.026, 3.136, 22.435], [1.305, 1.816, 22.334], [-8.544, 7.685, 22.346], [-3.215, 6.334, 22.406], [2.12, 5.02, 22.326]]}, "structure_relaxed_in_r2scan": {"lattice_angstrom": [[4.002, 4.002, 0.0], [-12.006, 8.004, 0.0], [1.575, -1.864, 39.774]], "species": ["Zr", "Zr", "Zr", "Si", "Si", "Si", "Si", "Si", "Si", "Zr", "Zr", "Zr", "P", "P", "Zr", "Zr", "Zr", "Zr", "Zr", "P", "P", "P", "P", "Zr", "In", "In", "In", "In", "In", "P", "P", "P", "P", "P", "Ga", "Ga", "Ga", "Ga", "Ga", "P", "P", "P", "P", "P", "In", "In", "In", "In", "In", "P", "P", "P", "P", "P", "Ga", "Ga", "Ga", "Ga", "Ga", "P", "P", "P", "P", "P", "In", "In", "In", "In", "In", "P", "P", "P", "P", "P", "Ga", "Ga", "Ga", "Ga", "Ga", "P", "P", "P", "P", "P", "In", "In", "In", "In", "In", "P", "P", "P", "P", "P", "Ga", "Ga", "Ga", "Zr", "Ga", "P", "P", "P", "P", "Zr", "Zr", "P", "Zr", "Zr", "Zr", "Zr", "Zr", "Zr", "Zr", "Zr", "Zr", "Si", "Si", "Si", "Si", "Si", "Si", "Zr", "Zr", "Zr", "Zr", "Zr", "Zr", "Zr", "Zr", "Zr", "Zr", "Zr", "Zr", "Si", "Si", "Si", "Si", "Si", "Si", "Zr", "Zr", "Zr", "Zr", "Zr", "Zr", "Zr", "Zr", "Zr"], "cartesian_positions_angstrom": [[2.903, 4.626, -15.968], [-7.812, 7.197, -15.811], [-2.484, 5.888, -15.819], [-8.532, 9.854, -15.215], [0.241, 5.297, -15.137], [-1.87, 3.166, -15.11], [-10.42, 8.061, -15.065], [-3.251, 8.463, -15.003], [-5.123, 6.592, -15.01], [0.84, 2.645, -14.413], [-4.46, 3.879, -14.134], [-6.017, 9.286, -14.043], [-8.785, 7.398, -13.2], [-8.784, 10.622, -12.973], [1.947, 5.315, -12.901], [-1.355, 4.775, -12.871], [-3.544, 6.882, -12.704], [-6.703, 6.103, -12.765], [-10.92, 8.481, -12.272], [-0.04, 2.822, -11.956], [-3.329, 3.336, -11.746], [-5.387, 8.315, -11.673], [-5.444, 4.081, -11.622], [-7.938, 8.826, -11.162], [-2.037, 5.735, -10.028], [1.8, 2.394, -9.914], [-9.817, 6.626, -9.933], [-6.061, 6.17, -9.848], [-2.04, 1.42, -9.822], [-7.954, 9.928, -8.486], [-4.001, 6.004, -8.384], [-8.03, 5.989, -8.245], [-0.083, 5.936, -8.35], [-0.085, 2.022, -8.265], [-7.98, 8.009, -7.004], [-4.05, 3.971, -7.082], [-4.013, 7.96, -6.998], [0.013, -0.027, -7.07], [-0.075, 4.009, -6.96], [-10.006, 8.0, -5.728], [-2.009, 8.002, -5.719], [-6.002, 8.002, -5.696], [1.999, 3.987, -5.733], [-2.078, 4.0, -5.7], [-6.003, 10.005, -4.164], [-2.001, 6.003, -4.164], [-6.003, 6.003, -4.164], [2.001, 2.001, -4.164], [-2.001, 2.001, -4.164], [-8.004, 6.003, -2.616], [0.0, 6.003, -2.616], [-4.002, 6.003, -2.616], [-8.004, 10.005, -2.616], [0.0, 2.001, -2.616], [-8.004, 8.004, -1.308], [-4.002, 4.002, -1.308], [-4.002, 8.004, -1.308], [0.0, 0.0, -1.308], [0.0, 4.002, -1.308], [-10.005, 8.004, 0.0], [-2.001, 8.004, 0.0], [-6.003, 8.004, 0.0], [2.001, 4.002, 0.0], [-2.001, 4.002, 0.0], [-6.003, 10.005, 1.549], [-2.001, 6.003, 1.549], [-6.003, 6.003, 1.549], [2.001, 2.001, 1.549], [-2.001, 2.001, 1.549], [-8.004, 6.003, 3.098], [0.0, 6.003, 3.098], [-4.002, 6.003, 3.098], [-8.004, 10.005, 3.098], [0.0, 2.001, 3.098], [-8.004, 8.004, 4.406], [-4.002, 4.002, 4.406], [-4.002, 8.004, 4.406], [0.0, 0.0, 4.406], [0.0, 4.002, 4.406], [-9.996, 8.037, 5.752], [-2.013, 7.949, 5.713], [-6.004, 7.917, 5.695], [2.009, 4.002, 5.688], [-2.009, 4.07, 5.721], [-1.968, 2.018, 7.186], [-5.995, 9.93, 7.176], [-6.011, 5.909, 7.273], [1.945, 2.076, 7.335], [-2.018, 6.028, 7.39], [0.112, 6.167, 8.765], [-7.946, 10.092, 8.723], [-0.095, 2.527, 8.785], [-8.017, 5.696, 8.839], [-4.132, 5.994, 9.004], [-8.259, 7.926, 9.456], [-3.836, 3.985, 10.294], [-4.394, 7.788, 10.538], [-0.162, 4.445, 10.708], [-0.087, 1.34, 10.772], [-1.68, 6.727, 11.173], [2.167, 3.659, 11.058], [-9.95, 8.232, 11.048], [-6.736, 7.876, 11.305], [-7.668, 10.35, 11.448], [-6.297, 5.311, 11.583], [-2.079, 3.58, 12.083], [-3.289, 6.251, 13.178], [1.435, 1.851, 13.129], [-4.211, 3.159, 13.278], [-8.599, 7.523, 13.205], [2.22, 5.062, 13.2], [-5.208, 8.492, 13.269], [-0.919, 4.121, 14.448], [-6.249, 5.365, 14.637], [-7.578, 10.714, 14.593], [-6.951, 8.028, 15.493], [-1.701, 6.628, 15.515], [-0.203, 1.49, 15.428], [-8.898, 6.078, 15.546], [-3.541, 4.758, 15.525], [1.715, 3.389, 15.428], [-9.603, 8.75, 16.302], [-4.271, 7.389, 16.347], [-2.926, 2.064, 16.279], [-7.287, 6.43, 17.82], [-1.97, 5.096, 17.831], [3.369, 3.796, 17.74], [-6.565, 9.698, 17.785], [-5.229, 4.335, 17.8], [0.113, 3.048, 17.762], [-4.254, 7.391, 19.28], [-2.939, 2.071, 19.236], [-9.592, 8.744, 19.227], [-8.946, 6.056, 20.094], [-3.626, 4.709, 20.135], [1.734, 3.412, 20.065], [-6.902, 8.091, 20.104], [-1.58, 6.748, 20.136], [-0.265, 1.412, 20.059], [-7.606, 10.75, 20.908], [-6.28, 5.398, 20.985], [-0.936, 4.067, 20.965], [-5.269, 8.512, 22.455], [-3.987, 3.11, 22.478], [1.343, 1.786, 22.37], [-8.562, 7.698, 22.378], [-3.229, 6.348, 22.447], [2.106, 5.027, 22.376]]}}, {"contact_face": "(100)", "contact_strains_percent": [5.8, 0.7], "area_angstrom2": 112.1, "formula": "Ga28In28P66Si18Zr48", "electron_barrier_eV": 0.88, "hole_barrier_eV": 0.85, "interface_energy_J_per_m2": -0.09, "rough_electron_barriers_at_the_semiconductors_upper_and_lower_faces_from_the_field_in_its_middle_eV": [0.96, 0.8], "k_mesh": [4, 2, 1], "largest_force_eV_per_angstrom": 0.095, "relaxation_settled": true, "thickest_mixed_layer_angstrom": 2.1, "contact_atoms": 66, "contact_atoms_over_3.6_angstrom_from_the_semiconductors": 34, "structure_from_the_learned_potential": {"lattice_angstrom": [[4.002, 8.004, 0.0], [-12.006, 4.002, 0.0], [-3.377, 3.329, 36.67]], "species": ["Zr", "Zr", "Zr", "Zr", "Zr", "Zr", "Si", "Si", "Si", "Si", "Si", "Si", "Zr", "Zr", "Zr", "Zr", "Zr", "Zr", "P", "P", "Zr", "Zr", "Zr", "Zr", "Zr", "P", "P", "P", "P", "P", "P", "Zr", "In", "In", "In", "In", "In", "In", "In", "P", "P", "P", "P", "P", "P", "P", "Ga", "Ga", "Ga", "Ga", "Ga", "Ga", "Ga", "P", "P", "P", "P", "P", "P", "P", "In", "In", "In", "In", "In", "In", "In", "P", "P", "P", "P", "P", "P", "P", "Ga", "Ga", "Ga", "Ga", "Ga", "Ga", "Ga", "P", "P", "P", "P", "P", "P", "P", "In", "In", "In", "In", "In", "In", "In", "P", "P", "P", "P", "P", "P", "P", "Ga", "Ga", "Ga", "Ga", "Ga", "Ga", "Ga", "P", "P", "P", "P", "P", "P", "P", "In", "In", "In", "In", "In", "In", "In", "P", "P", "P", "P", "P", "P", "P", "Ga", "Ga", "Ga", "Ga", "Ga", "Ga", "Ga", "P", "P", "P", "P", "P", "P", "P", "P", "Zr", "Zr", "Zr", "Zr", "Zr", "Zr", "P", "Zr", "Zr", "Zr", "Zr", "Zr", "Zr", "Si", "Si", "Si", "Si", "Si", "Si", "Zr", "Zr", "Zr", "Zr", "Zr", "Zr", "Zr", "Zr", "Zr", "Zr", "Zr", "Zr", "Si", "Si", "Si", "Si", "Si", "Si", "Zr", "Zr", "Zr", "Zr", "Zr", "Zr"], "cartesian_positions_angstrom": [[-9.594, 4.092, -16.139], [-7.863, 9.209, -16.041], [1.079, 6.798, -15.991], [-1.216, 3.942, -15.958], [-6.591, 2.527, -15.954], [-4.285, 5.35, -15.917], [0.646, 1.956, -15.021], [-8.71, 6.722, -14.954], [-3.502, 7.928, -14.933], [-6.138, 7.222, -14.931], [-1.982, 1.268, -14.877], [-0.622, 8.769, -14.847], [-5.31, 9.839, -14.086], [-8.186, 11.32, -14.1], [1.409, 4.487, -13.983], [-7.232, 4.696, -13.89], [-1.566, 6.357, -13.834], [-3.656, 3.194, -13.632], [-9.844, 4.298, -13.414], [-1.089, 3.89, -13.238], [-2.436, 9.415, -12.742], [-4.627, 6.437, -12.681], [-7.604, 8.033, -12.646], [1.076, 8.006, -12.573], [0.052, 1.818, -12.338], [2.658, 5.976, -12.202], [-5.7, 3.827, -11.989], [-2.614, 4.877, -11.84], [-5.004, 8.887, -11.73], [-9.963, 7.322, -11.56], [-1.166, 7.62, -11.419], [0.097, 5.135, -11.156], [-6.23, 6.112, -10.173], [-2.056, 1.933, -10.111], [-5.892, 10.503, -9.894], [-6.001, 2.049, -9.852], [-10.038, 5.363, -9.815], [2.197, 6.99, -9.775], [-2.216, 6.194, -9.517], [0.095, 5.87, -8.434], [-3.944, 2.05, -8.391], [-0.072, 1.954, -8.358], [-7.936, 10.039, -8.37], [-8.032, 5.952, -8.364], [-4.302, 6.058, -8.284], [-3.978, 10.046, -8.252], [-7.949, 4.015, -6.965], [-8.05, 8.006, -7.104], [-3.997, 4.014, -7.018], [-4.062, 8.051, -6.965], [0.025, -0.009, -6.987], [0.04, 3.919, -7.041], [0.023, 8.006, -7.096], [-9.975, 4.013, -5.695], [-9.997, 7.998, -5.728], [-5.965, 4.0, -5.685], [-6.071, 8.014, -5.715], [1.993, 7.989, -5.731], [-1.98, 4.012, -5.741], [-1.986, 7.992, -5.755], [-6.003, 10.005, -4.164], [-10.005, 6.003, -4.164], [-6.003, 2.001, -4.164], [-6.003, 6.003, -4.164], [2.001, 6.003, -4.164], [-2.001, 2.001, -4.164], [-2.001, 6.003, -4.164], [-4.002, 10.005, -2.616], [-8.004, 6.003, -2.616], [-4.002, 2.001, -2.616], [-4.002, 6.003, -2.616], [-8.004, 10.005, -2.616], [0.0, 2.001, -2.616], [0.0, 6.003, -2.616], [-8.004, 4.002, -1.308], [-8.004, 8.004, -1.308], [-4.002, 4.002, -1.308], [-4.002, 8.004, -1.308], [0.0, 0.0, -1.308], [0.0, 4.002, -1.308], [0.0, 8.004, -1.308], [-10.005, 4.002, 0.0], [-10.005, 8.004, 0.0], [-6.003, 4.002, 0.0], [-6.003, 8.004, 0.0], [2.001, 8.004, 0.0], [-2.001, 4.002, 0.0], [-2.001, 8.004, 0.0], [-6.003, 10.005, 1.549], [-10.005, 6.003, 1.549], [-6.003, 2.001, 1.549], [-6.003, 6.003, 1.549], [2.001, 6.003, 1.549], [-2.001, 2.001, 1.549], [-2.001, 6.003, 1.549], [-4.002, 10.005, 3.098], [-8.004, 6.003, 3.098], [-4.002, 2.001, 3.098], [-4.002, 6.003, 3.098], [-8.004, 10.005, 3.098], [0.0, 2.001, 3.098], [0.0, 6.003, 3.098], [-8.004, 4.002, 4.406], [-8.004, 8.004, 4.406], [-4.002, 4.002, 4.406], [-4.002, 8.004, 4.406], [0.0, 0.0, 4.406], [0.0, 4.002, 4.406], [0.0, 8.004, 4.406], [-10.005, 3.91, 5.736], [-9.992, 7.991, 5.702], [-5.998, 4.077, 5.751], [-6.0, 7.994, 5.726], [2.014, 8.014, 5.669], [-2.018, 3.984, 5.68], [-2.013, 8.017, 5.71], [-10.0, 5.946, 7.201], [-1.993, 1.991, 7.229], [2.052, 6.037, 7.207], [-2.067, 5.973, 7.215], [-6.0, 2.047, 7.238], [-6.004, 9.919, 7.375], [-6.008, 6.077, 7.381], [-0.008, 5.97, 8.628], [0.002, 2.019, 8.757], [-3.972, 1.884, 8.798], [-8.088, 6.059, 8.874], [-3.929, 9.93, 8.898], [-8.052, 10.001, 8.912], [-3.961, 6.029, 8.951], [-9.005, 8.051, 9.996], [0.33, 4.037, 9.986], [-0.387, 7.836, 10.017], [-3.987, 3.854, 10.039], [-7.985, 3.998, 10.094], [-3.018, 7.993, 10.11], [-0.06, 0.106, 10.158], [-6.006, 3.638, 11.476], [-9.846, 4.305, 11.623], [-1.351, 4.677, 11.725], [1.135, 7.392, 11.882], [-6.267, 7.943, 12.223], [-8.497, 7.545, 12.283], [0.267, 2.433, 12.347], [-3.442, 8.527, 12.404], [-3.864, 4.767, 12.664], [1.309, 4.935, 12.795], [3.653, 7.987, 12.885], [-1.476, 6.93, 12.898], [-7.02, 5.477, 12.966], [-5.255, 10.323, 13.039], [-3.56, 2.502, 13.46], [-6.103, 2.255, 13.879], [-9.869, 5.849, 14.029], [-1.206, 3.387, 14.143], [-4.67, 7.287, 14.346], [0.811, 8.299, 14.324], [-7.625, 8.735, 14.391], [-8.068, 3.948, 15.114], [-6.756, 11.306, 15.18], [-2.732, 5.493, 15.178], [-5.488, 4.742, 15.173], [2.589, 6.539, 15.218], [-0.152, 5.872, 15.201], [-0.585, 1.161, 16.208], [1.692, 4.001, 16.244], [-1.868, 7.944, 16.242], [-3.673, 2.808, 16.216], [-4.965, 9.43, 16.299], [-7.285, 6.528, 16.313], [1.021, 7.354, 17.43], [-9.625, 4.694, 17.424], [-4.305, 6.089, 17.432], [-1.261, 4.532, 17.404], [-7.916, 9.876, 17.469], [-6.566, 3.247, 17.415], [-0.768, 9.327, 18.43], [0.572, 2.586, 18.408], [-6.11, 7.992, 18.503], [-3.42, 8.664, 18.49], [-2.135, 1.948, 18.404], [-8.799, 7.282, 18.523], [-3.914, 3.908, 19.481], [1.403, 5.192, 19.499], [-5.233, 10.582, 19.545], [-1.645, 6.719, 19.514], [3.673, 8.018, 19.448], [-6.945, 5.419, 19.571]]}, "structure_relaxed_in_r2scan": {"lattice_angstrom": [[4.002, 8.004, 0.0], [-12.006, 4.002, 0.0], [-3.425, 3.334, 36.625]], "species": ["Zr", "Zr", "Zr", "Zr", "Zr", "Zr", "Si", "Si", "Si", "Si", "Si", "Si", "Zr", "Zr", "Zr", "Zr", "Zr", "Zr", "P", "P", "Zr", "Zr", "Zr", "Zr", "Zr", "P", "P", "P", "P", "P", "P", "Zr", "In", "In", "In", "In", "In", "In", "In", "P", "P", "P", "P", "P", "P", "P", "Ga", "Ga", "Ga", "Ga", "Ga", "Ga", "Ga", "P", "P", "P", "P", "P", "P", "P", "In", "In", "In", "In", "In", "In", "In", "P", "P", "P", "P", "P", "P", "P", "Ga", "Ga", "Ga", "Ga", "Ga", "Ga", "Ga", "P", "P", "P", "P", "P", "P", "P", "In", "In", "In", "In", "In", "In", "In", "P", "P", "P", "P", "P", "P", "P", "Ga", "Ga", "Ga", "Ga", "Ga", "Ga", "Ga", "P", "P", "P", "P", "P", "P", "P", "In", "In", "In", "In", "In", "In", "In", "P", "P", "P", "P", "P", "P", "P", "Ga", "Ga", "Ga", "Ga", "Ga", "Ga", "Ga", "P", "P", "P", "P", "P", "P", "P", "P", "Zr", "Zr", "Zr", "Zr", "Zr", "Zr", "P", "Zr", "Zr", "Zr", "Zr", "Zr", "Zr", "Si", "Si", "Si", "Si", "Si", "Si", "Zr", "Zr", "Zr", "Zr", "Zr", "Zr", "Zr", "Zr", "Zr", "Zr", "Zr", "Zr", "Si", "Si", "Si", "Si", "Si", "Si", "Zr", "Zr", "Zr", "Zr", "Zr", "Zr"], "cartesian_positions_angstrom": [[-9.558, 4.109, -16.062], [-7.837, 9.256, -16.028], [1.095, 6.792, -15.965], [-1.208, 4.001, -15.984], [-6.55, 2.608, -15.906], [-4.26, 5.379, -15.896], [0.592, 1.98, -15.036], [-8.636, 6.78, -14.942], [-3.469, 7.972, -14.921], [-6.091, 7.274, -14.93], [-1.96, 1.289, -14.889], [-0.636, 8.785, -14.837], [-5.29, 9.874, -14.036], [-8.158, 11.352, -14.092], [1.42, 4.499, -13.987], [-7.199, 4.739, -13.813], [-1.528, 6.345, -13.863], [-3.619, 3.233, -13.624], [-9.812, 4.275, -13.293], [-1.065, 3.888, -13.281], [-2.434, 9.421, -12.736], [-4.57, 6.486, -12.707], [-7.592, 8.043, -12.615], [1.082, 7.945, -12.625], [0.019, 1.816, -12.293], [2.689, 5.961, -12.19], [-5.663, 3.815, -11.928], [-2.608, 4.906, -11.803], [-4.957, 8.873, -11.675], [-9.973, 7.303, -11.591], [-1.121, 7.643, -11.424], [0.072, 5.112, -11.186], [-6.228, 6.076, -10.23], [-2.105, 1.882, -10.129], [-5.907, 10.495, -9.882], [-6.038, 2.06, -9.849], [-10.032, 5.342, -9.799], [2.195, 6.936, -9.767], [-2.193, 6.245, -9.509], [0.094, 5.878, -8.413], [-3.974, 2.041, -8.386], [-0.087, 1.947, -8.387], [-7.936, 10.019, -8.352], [-8.012, 5.941, -8.382], [-4.299, 6.062, -8.302], [-3.997, 10.047, -8.233], [-7.946, 4.02, -6.963], [-8.052, 7.976, -7.102], [-3.992, 4.018, -7.03], [-4.07, 8.039, -6.965], [0.025, -0.008, -7.001], [0.034, 3.904, -7.047], [0.008, 8.014, -7.076], [-9.98, 4.016, -5.694], [-10.0, 7.99, -5.727], [-5.958, 4.004, -5.685], [-6.077, 8.013, -5.711], [1.991, 7.993, -5.729], [-1.98, 4.011, -5.741], [-2.001, 7.992, -5.744], [-6.003, 10.005, -4.164], [-10.005, 6.003, -4.164], [-6.003, 2.001, -4.164], [-6.003, 6.003, -4.164], [2.001, 6.003, -4.164], [-2.001, 2.001, -4.164], [-2.001, 6.003, -4.164], [-4.002, 10.005, -2.616], [-8.004, 6.003, -2.616], [-4.002, 2.001, -2.616], [-4.002, 6.003, -2.616], [-8.004, 10.005, -2.616], [0.0, 2.001, -2.616], [0.0, 6.003, -2.616], [-8.004, 4.002, -1.308], [-8.004, 8.004, -1.308], [-4.002, 4.002, -1.308], [-4.002, 8.004, -1.308], [0.0, 0.0, -1.308], [0.0, 4.002, -1.308], [0.0, 8.004, -1.308], [-10.005, 4.002, 0.0], [-10.005, 8.004, 0.0], [-6.003, 4.002, 0.0], [-6.003, 8.004, 0.0], [2.001, 8.004, 0.0], [-2.001, 4.002, 0.0], [-2.001, 8.004, 0.0], [-6.003, 10.005, 1.549], [-10.005, 6.003, 1.549], [-6.003, 2.001, 1.549], [-6.003, 6.003, 1.549], [2.001, 6.003, 1.549], [-2.001, 2.001, 1.549], [-2.001, 6.003, 1.549], [-4.002, 10.005, 3.098], [-8.004, 6.003, 3.098], [-4.002, 2.001, 3.098], [-4.002, 6.003, 3.098], [-8.004, 10.005, 3.098], [0.0, 2.001, 3.098], [0.0, 6.003, 3.098], [-8.004, 4.002, 4.406], [-8.004, 8.004, 4.406], [-4.002, 4.002, 4.406], [-4.002, 8.004, 4.406], [0.0, 0.0, 4.406], [0.0, 4.002, 4.406], [0.0, 8.004, 4.406], [-10.002, 3.896, 5.72], [-9.992, 8.0, 5.708], [-5.994, 4.078, 5.745], [-6.001, 7.995, 5.729], [2.008, 8.018, 5.672], [-2.018, 3.994, 5.682], [-2.013, 8.017, 5.728], [-9.98, 5.928, 7.176], [-2.009, 2.0, 7.223], [2.054, 6.047, 7.224], [-2.068, 5.966, 7.243], [-6.007, 2.063, 7.25], [-6.004, 9.919, 7.374], [-5.976, 6.074, 7.381], [-0.003, 5.965, 8.66], [0.015, 1.986, 8.712], [-3.976, 1.91, 8.81], [-8.072, 6.057, 8.846], [-3.946, 9.968, 8.901], [-8.044, 10.016, 8.924], [-3.958, 6.022, 8.976], [-8.971, 8.031, 9.955], [0.447, 3.981, 9.932], [-0.39, 7.864, 10.022], [-3.98, 3.849, 10.108], [-8.026, 4.038, 10.112], [-3.043, 8.023, 10.111], [-0.093, 0.106, 10.141], [-6.102, 3.673, 11.523], [-9.926, 4.355, 11.656], [-1.339, 4.641, 11.767], [1.156, 7.451, 11.861], [-6.248, 8.012, 12.199], [-8.56, 7.62, 12.277], [0.134, 2.653, 12.196], [-3.43, 8.52, 12.407], [-3.905, 4.824, 12.682], [1.301, 5.071, 12.866], [3.621, 8.087, 12.904], [-1.473, 6.917, 12.924], [-7.036, 5.58, 12.979], [-5.244, 10.348, 13.015], [-3.574, 2.55, 13.406], [-6.142, 2.309, 13.878], [-9.908, 5.919, 13.969], [-1.216, 3.433, 14.182], [-4.715, 7.323, 14.334], [0.795, 8.38, 14.325], [-7.63, 8.794, 14.356], [-8.121, 4.022, 15.105], [-6.77, 11.37, 15.151], [-2.748, 5.536, 15.198], [-5.523, 4.781, 15.176], [2.551, 6.579, 15.2], [-0.152, 5.937, 15.226], [-0.603, 1.223, 16.177], [1.654, 4.024, 16.218], [-1.898, 8.018, 16.195], [-3.698, 2.839, 16.194], [-4.986, 9.479, 16.263], [-7.314, 6.598, 16.266], [0.99, 7.404, 17.425], [-9.654, 4.75, 17.409], [-4.346, 6.119, 17.415], [-1.281, 4.579, 17.408], [-7.923, 9.938, 17.433], [-6.603, 3.31, 17.401], [-0.812, 9.375, 18.404], [0.555, 2.645, 18.416], [-6.15, 8.046, 18.457], [-3.437, 8.718, 18.454], [-2.15, 2.001, 18.389], [-8.83, 7.332, 18.489], [-3.939, 3.952, 19.42], [1.379, 5.246, 19.465], [-5.269, 10.626, 19.515], [-1.669, 6.768, 19.484], [3.667, 8.073, 19.434], [-6.974, 5.461, 19.534]]}}], "notes_on_the_results": {"notes": ["in cells 1, 2 and 3 the two interfaces together are rich in the semiconductor's anions, as the search could choose among a face's endings and add atoms; a real contact with fewer to draw on could have another barrier", "in all of its cells the two crystals have mixed, so the interface isn't abrupt: the barrier there is that of the mixed layer found, and not of the contact's own crystal and face, and the interface energy includes the heat of that reaction, as far as this thin cell and short search let it go", "the search could add or remove atoms at the chemical potentials given, as if from a reservoir, and the interface energy includes what that gained; had the two crystals been their only source, with pure elements left over or the alloy's proportions shifted, the same cells would give 0.74 J/m², or less if those elements reacted in turn", "along (001) this ordered alloy is a stack of pure planes, and the search tried only three of each face's four endings, so which parent compound's layer meets the contact, and a surplus of up to a plane, may come from that limit or from only a slight preference"]}, "run_times": ["structure search with the learned potential PET-MAD, 4 runs (135 to 188 atoms): 668 to 845 s each on 16 vCPUs (AMD EPYC).", "r²SCAN relaxation in our DFT code, 3 runs (135 to 188 atoms): 262 to 619 s each on 16 vCPUs (AMD EPYC).", "r²SCAN single point in our DFT code (135 atoms): 1,180 s on 16 vCPUs (Intel Xeon).", "r²SCAN single point in our DFT code (148 atoms): 264 s on 16 vCPUs (Intel Xeon).", "r²SCAN single point in our DFT code (188 atoms): 107 s on 60 vCPUs (Intel Xeon)."]}